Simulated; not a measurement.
{"formula": "C5H9ErN2O8", "space_group": "C222_1", "property": "Bader charges", "method": {"name": "r²SCAN+rVV10, with Bader's analysis of the density", "program": "our DFT code", "known_error": "In our tests on ten compounds of lanthanides with 4f in the core, our DFT code's charge on the lanthanide was 0.03 to 0.08 e higher than VASP's, and no other element's differed by more."}, "notes": ["Sites are numbered by element in the order of the structure's list, and are given only where an element's atoms differ by 0.05 e or more.", "A Bader charge is not an oxidation state: in a salt it's usually smaller, and in an alloy it also counts how the atoms share the space.", "Our own script averages the atoms' charges, and gives any maximum of the density on a bond between two like atoms of a non-metal or metalloid to those atoms.", "The remaining notes are on the crystal's structure and ground state.", "Er is calculated as trivalent, with its 4f electrons held in the core, so their moment and levels are left out. Its PAW file is pslibrary's, regenerated with an added f projector that was set by agreement with VASP.", "The gap in r²SCAN+rVV10 is usually too narrow, but the 4f levels that are left out, above all Pr's and Tb's, can really lie inside a wide gap, and make the real one narrower still."], "values": {"mean_charges_e": {"N": -1.35, "H": 0.28, "Er": 2.34, "C": 1.64, "O": -1.29}, "charges_of_unlike_sites_e": {"H1": 0.08, "H2": 0.18, "H3": 0.07, "H4": 0.51, "H5": 0.06, "H6": 0.52, "C1": 1.74, "C2": 1.31, "C3": 1.72, "C4": 1.72}, "mean_basin_volumes_Å3": {"N": 17.3, "H": 4.5, "Er": 12.1, "C": 6.4, "O": 15.1}}, "structure": {"cell": {"a": 6.579, "b": 18.25, "c": 8.317}, "sites": [["N", "8c", 0.1413, 0.0603, 0.1664], ["H", "4a", 0.7463, 0, 0], ["H", "4b", 0, 0.1532, 0.25], ["H", "4b", 0, 0.8117, 0.25], ["H", "8c", 0.16, 0.0048, 0.1725], ["H", "8c", 0.2034, 0.2092, 0.4449], ["H", "8c", 0.2388, 0.0913, 0.0997], ["Er", "4b", 0, 0.3567, 0.25], ["C", "4a", 0.5785, 0, 0], ["C", "4b", 0, 0.0935, 0.25], ["C", "4b", 0, 0.872, 0.25], ["C", "8c", 0.2322, 0.2558, 0.5265], ["O", "8c", 0.0128, 0.4492, 0.429], ["O", "8c", 0.1664, 0.0959, 0.727], ["O", "8c", 0.1735, 0.318, 0.4821], ["O", "8c", 0.1777, 0.2566, 0.1567]], "relaxed_in": "r²SCAN+rVV10", "starting_structure": "a measured one from the Crystallography Open Database"}, "ground_state": {"method": "r²SCAN+rVV10", "program": "our DFT code", "energy_above_hull_meV_per_atom": 123, "magnetic_order_without_4f_moments": "none"}, "notes_on_the_results": {"notes": ["The basins leave out 4% of the cell, where the density is under 0.001 electrons per bohr³."]}, "run_times": {"this_property": ["Our DFT code, r²SCAN+rVV10 single point with Bader charges (50 atoms, 72 k-points): 43 s on 16 vCPUs (AMD EPYC)."]}}